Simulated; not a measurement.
{"step": "Ru(CH3)Cp(CO)2* → Ru(CH3)Cp(CO)* + CO*", "covered_by": "(Cp)*, 3 in the cell, or 1.9 a nm²", "abbreviations": {"Cp": "cyclopentadienyl, C5H5"}, "face": "Ru(0001)", "about": "Part of a network of reactions for the thermal atomic layer deposition of Ru on itself. The slab was cut from the crystal at rev-vdW-DF2's lattice (a = 2.711, c = 4.276 Å), and is 6.4 Å thick, with its lowest 50% of atoms held. In rev-vdW-DF2's tests of this slab with Cl, CO and an adatom, a finer k-mesh than the energies' moved an energy of adsorption by up to 0.01 eV (0.5%), a wider cell (where the site was the same) by 0.01 eV (0.6%), and more held layers by 0.07 eV (3.3%), where the percentages are of those energies' mean size.", "method": "Plane-wave PAW DFT in our DFT code. rev-vdW-DF2 made the structures and vibrations, from starts that learned potentials proposed, and r²SCAN+rVV10, optB88-vdW and RPBE are single points on those structures. optB88-vdW is close kin to rev-vdW-DF2, so their agreement shows little. RPBE has no dispersion, so it binds large fragments too weakly, to the slab and to each other. A star marks what is adsorbed. Energies are electronic, with no zero-point energy unless they say so. PET-MAD ran with D3 dispersion. The slab is Ru100, with its lowest 50 atoms held, in a cell of 1.59 nm² by 25 Å, with a dipole correction. Its k-mesh is 2×2 shifted for structures and 3×3 shifted for energies, which are extrapolated from a Gaussian smearing of 0.2 eV. Each energy had a search for lower electronic states. rev-vdW-DF2's also tested for a magnet, and the other methods have spin only where it found one. In a bond or a structure the slab's atoms are marked (s) and the layer's (l), and z is from the slab's highest atom under the layer alone. Atoms count as bonded within 1.22 times the sum of their covalent radii plus 0.1 Å, and hollows of different stacking aren't told apart. Wavenumbers are with the slab held still, so by the reduced mass the stretch of a bond to one of its atoms is too low, by up to about half where that atom is much the lighter. The layer is held still too, so the stretch of a heavy atom's bond to one of its light atoms can be several times too low. The layer's copies are spectators, and whatever the equation names is added to them. Every structure has that same count, which stay whole on the slab but are arranged anew, and its energy is taken against the layer alone, as its own search arranged it, which needn't be the lowest way. What is added can squeeze the spectators into the rest of a small cell, which can cost more than on a wide face at this coverage. Only a metal atom that is added, bare or in a complex, may bond to spectators, and not if one of its ligands is their like. Any other bond to one counts as another species, and so as another step. Whether such a layer would form, or last at a process's temperature, isn't tested here. Each reactant and product is at its lowest found, in a cell of its own with the whole layer. But Ru(CH3)Cp(CO)2* was sought by landing the free molecule, so a lower form may lie behind a barrier. A path may pass through such a form, and the values still count from the given one.", "the_layer_alone_in_rev-vdW-DF2": {"copies_by_their_bonds": {"C to 1 Ru (×5)": 3}}, "search": "The learned potential PET-MAD began 18 scans and 40 guesses with the bonds half made, tried tops in 112 further arrangements of the spectators, and refined the lowest. DFT tried 3 of its lowest paths, and a lower one may exist. Moves between sites, of the spectators too, are taken to be faster than the step.", "known_errors": ["Against 15 barriers of small molecules on Ru, Rh, Ir and NiAl, derived from measurements (three are those of functionals that match molecular beams, one of them RPBE), the mean absolute error was 0.41 eV (46% of the mean size) in rev-vdW-DF2, 0.50 (55%) in r²SCAN+rVV10, 0.35 (39%) in optB88-vdW and 0.16 (18%) in RPBE. On average rev-vdW-DF2 put the 7 from the gas 0.56 eV (77%) too low, the 5 splittings on the surface 0.29 eV (31%) too low and the 3 recombinations 0.28 eV (22%) too high. In rev-vdW-DF2, 29 differences between them of over 0.2 eV (0.87 on average) were 58% off, and 86% had the right sign. So rev-vdW-DF2 missed our pass mark (0.2 eV and 25%, with differences under 50% off and 85% right in sign). RPBE met it. Trends between faces are barely tested. No measured case had a halogen, a precursor or a large ligand, or was on Mo or a silicide.", "In all 26 whole reactions that were checked against tabulated enthalpies (of metal halides, carbonyls and RuO₄), all four methods put the way from the gaseous precursor to the film too far uphill, by a mean 1.6 to 1.9 eV a molecule (47% to 57% of the mean size). Their spread doesn't show this error, and how it's shared among the steps is unknown.", "That check is of clean faces. Among spectators only two values were checked, water's binding among O on Ru and CO's barrier to burning among O on Rh (with 0.44 of a layer, against the measured 0.5), and the mean absolute error was 0.18 eV (20% of the mean size) in rev-vdW-DF2, 0.33 (37%) in r²SCAN+rVV10, 0.18 (21%) in optB88-vdW and 0.27 (30%) in RPBE. These are too few for a pass.", "A lower arrangement may exist. A fragment that is no step's reactant has seldom had such a start.", "Of 161 random states and tops on covered faces, a search twice as long from another seed found one lower by over 0.1 eV for 29 (18%), by 1.12 eV at most, and only a higher one for 25. It found one for 1 of the 2 that had none.", "In 14 random cases with no spin in the narrower cells, VASP's r²SCAN+rVV10 gave the saddles' heights over their two ends within 0.008 eV of this program's on average (1.0% of their mean size), and 0.04 eV at worst."], "outcome": "The top is a saddle that was converged on DFT's forces, with a negative curvature along its mode. DFT relaxations from its two sides gave the structures before and after it. Those could stop at 0.05 eV/Å, so either may be a shelf and no true minimum.", "top_above_the_reactants_eV": {"covered": {"rev-vdW-DF2": 0.3, "r²SCAN+rVV10": 0.35, "optB88-vdW": 0.18, "RPBE": -0.01, "range": "0.36 eV, 171% of their mean size (0.17 eV without RPBE)"}}, "top_above_the_free_molecule_eV": {"covered": {"rev-vdW-DF2": -2.56, "r²SCAN+rVV10": -3.02, "optB88-vdW": -2.56, "RPBE": 0.11, "range": "3.13 eV, 152% of their mean size (0.46 eV without RPBE)", "signs": "differ, but only by RPBE's"}, "clean": {"rev-vdW-DF2": -2.64, "r²SCAN+rVV10": -3.13, "optB88-vdW": -2.58, "RPBE": -0.44}}, "rise_of_the_top_from_the_clean_face_eV": {"rev-vdW-DF2": 0.08, "r²SCAN+rVV10": 0.11, "optB88-vdW": 0.02, "RPBE": 0.55, "range": "0.53 eV, 279% of their mean size (0.09 eV without RPBE)", "signs": "too near zero to tell"}, "entrance": "PET-MAD pressed the molecule through the layer onto the slab and lifted it off in several ways, and DFT relaxed only the highest point of the lowest one or two, with the height of its centre held and springs that keep its bonds from stretching far, which can raise it. A point whose layer then moved by over 0.8 Å is passed over, so the easiest way in may be lower. It lay 4.1 Å from the slab, and at -0.25 eV against the free molecule in rev-vdW-DF2. So no clear barrier over the gas was seen, but the potential may hide one further in.", "rates": {"about": "By transition-state theory, at kT/h over the highest in free energy of the top and the two sides, with no tunnelling, diffusion or count of equivalent paths. Where two fragments meet, a constant is per site, and is to be multiplied by both coverages. The adsorbate's atoms vibrate harmonically on a rigid slab, with imaginary modes and those under 50 cm⁻¹ raised to that, which understates the entropy of what is loosely bound. They leave out the layer's own vibrations and the entropy of its arrangements. The products apart have no energy here, so no rise to them is counted.", "°C": [200, 300, 400], "forward": {"rev-vdW-DF2_zero_point_change_to_the_top_eV": -0.03, "rev-vdW-DF2_prefactor_over_the_top_at_300_°C_per_s": "2.6e+13", "log10_rate_constant_per_s": {"rev-vdW-DF2": [10.4, 11.0, 11.4], "r²SCAN+rVV10": [9.9, 10.6, 11.0], "optB88-vdW": [11.7, 12.1, 12.3], "RPBE": [13.0, 13.1, 13.1], "range": [3.1, 2.5, 2.1], "range_without_RPBE": [1.8, 1.5, 1.3]}}, "from_the_gas": {"about": "Of an ideal gas that is trapped at every collision, and then either leaves or takes this step, on 15 sites a nm². It assumes a free way to where the path begins, which may be a ready hole in the layer, so the real chance may be orders of magnitude lower.", "collisions_per_site_and_s_at_10_Pa": [5200.0, 4800.0, 4400.0], "log10_chance_per_collision_if_the_way_in_is_free": {"rev-vdW-DF2": [0.0, 0.0, 0.0], "r²SCAN+rVV10": [0.0, 0.0, 0.0], "optB88-vdW": [0.0, 0.0, 0.0], "RPBE": [-8.0, -7.6, -7.4], "range": [8.0, 7.6, 7.4], "range_without_RPBE": [0.0, 0.0, 0.0]}}}, "in_rev-vdW-DF2": {"apart": {"Ru(CH3)Cp(CO)2*": "Ru to 3 Ru; C to 3 Ru (×2); O to 1 Ru (×2)"}, "along_the_path": {"before": {"eV_against_the_top_on_the_structures_mesh": -0.06, "parting_Ru1–C16_Å": 2.08, "bonded": "Ru to 3 Ru; C to 1 Ru; C to 3 Ru; O to 1 Ru"}, "top": {"eV_against_the_top_on_the_structures_mesh": 0.0, "parting_Ru1–C16_Å": 2.46, "bonded": "Ru to 3 Ru; C to 1 Ru; C to 2 Ru; O to 1 Ru"}, "after": {"eV_against_the_top_on_the_structures_mesh": -0.47, "parting_Ru1–C16_Å": 3.34, "bonded": "Ru to 3 Ru; C to 3 Ru; C to 2 Ru; O to 1 Ru"}}, "at_the_top": {"bonds_to_the_slab_Å": {"Ru1–Ru(s)": [2.79, 2.79, 2.91], "C16–Ru(s)": [1.88], "C18–Ru(s)": [2.03, 2.27], "O19–Ru(s)": [2.2]}, "own_bonds_Å": {"Ru1–C2": 2.17, "Ru1–C6": 2.35, "Ru1–C8": 2.32, "C6–C8": 1.42, "Ru1–C10": 2.21, "C8–C10": 1.43, "Ru1–C12": 2.2, "C10–C12": 1.44, "Ru1–C14": 2.27, "C6–C14": 1.42, "C12–C14": 1.43, "Ru1–C16": 2.46, "C16–O17": 1.19, "Ru1–C18": 1.98, "C18–O19": 1.26}, "bader_charge_e": -0.87, "bader_charges_e": {"Ru1": 0.62, "C2": -0.18, "C6": -0.09, "C8": -0.11, "C10": -0.09, "C12": -0.09, "C14": -0.08, "C16": 0.69, "O17": -1.15, "C18": 0.43, "O19": -1.11}, "work_function_eV": {"the_layer_alone": 3.97, "with_it": 3.84}, "wavenumbers_cm-1": "59i 52 54 61 76 103 122 145 150 166 196 247 260 300 304 317 344 359 411 416 457 462 559 561 575 723 773 776 806 809 813 825 883 898 986 995 1037 1045 1108 1155 1239 1337 1344 1381 1386 1392 1405 1407 1742 2825 2962 3025 3085 3124 3144 3152 3162", "to_the_nearest_spectators_Å": ["H7–H(l) 2.18", "H11–H(l) 2.45", "O19–H(l) 2.47"], "structure_Å": "Ru1 0.00 0.00 2.38; C2 -1.33 -1.59 3.04; H3 -2.00 -1.20 3.81; H4 -1.94 -1.98 2.21; H5 -0.73 -2.43 3.43; C6 -0.14 1.82 3.86; H7 -0.96 2.54 3.85; C8 1.07 1.93 3.12; H9 1.36 2.76 2.47; C10 1.83 0.74 3.37; H11 2.80 0.50 2.94; C12 1.10 -0.08 4.29; H13 1.42 -1.04 4.69; C14 -0.13 0.59 4.56; H15 -0.93 0.23 5.20; C16 -2.25 0.82 1.82; O17 -2.97 1.03 2.75; C18 1.17 -1.40 1.60; O19 2.21 -1.94 2.06; Ru(s) -0.09 -1.73 0.04; Ru(s) -1.49 0.64 0.11; Ru(s) 1.21 0.65 -0.05; Ru(s) 2.64 -1.74 -0.08; H(l) -1.97 3.91 2.49; H(l) 4.16 2.51 2.55; H(l) 4.62 -1.64 2.52"}}, "notes": ["In RPBE the reactant lies above the free molecule at this structure, so barriers and rates from that state mean little there."], "run_times": ["a search for a fragment's layers with the learned potential PET-MAD (180 atoms): 3,117 s on 16 vCPUs (AMD EPYC).", "anneals by molecular dynamics, and relaxations with a learned potential, and not DFT (130 atoms): 112 s on one shared H100.", "relaxations with a learned potential, and not DFT (130 atoms): 1 s on one shared H100.", "rev-vdW-DF2 relaxation of a slab in our DFT code, 4 runs (130 atoms): 353 to 556 s each on 16 vCPUs (AMD EPYC).", "rev-vdW-DF2 single point on a slab in our DFT code, with a search for lower electronic states, 3 runs (130 to 149 atoms): 96 to 2,100 s each on 16 vCPUs (AMD EPYC, Intel Xeon).", "a search for a fragment's poses with the learned potential PET-MAD (119 atoms): 1,992 s on 16 vCPUs (Intel Xeon).", "a search for a step's saddles with the learned potential PET-MAD, 2 runs (119 to 149 atoms): 1,547 to 2,537 s each on 16 vCPUs (Intel Xeon).", "a search for a fragment's poses among spectators with the learned potential PET-MAD (149 atoms): 1,845 s on 16 vCPUs (AMD EPYC).", "rev-vdW-DF2 search for a saddle and its ends in our DFT code, with the learned potential PET-MAD choosing the steps (149 atoms): 1,834 s on 16 vCPUs (AMD EPYC).", "r²SCAN+rVV10 single point on a slab in our DFT code, with a search for lower electronic states, 2 runs (130 to 149 atoms): 420 to 556 s each on 16 vCPUs (AMD EPYC, Intel Xeon).", "optB88-vdW single point on a slab in our DFT code, with a search for lower electronic states, 2 runs (130 to 149 atoms): 99 to 141 s each on 16 vCPUs (AMD EPYC).", "RPBE single point on a slab in our DFT code, with a search for lower electronic states, 2 runs (130 to 149 atoms): 92 to 189 s each on 16 vCPUs (AMD EPYC, Intel Xeon).", "rev-vdW-DF2 force constants of an adsorbate by finite differences in our DFT code, 4 runs (149 atoms): 1,098 to 1,645 s each on 16 vCPUs (AMD EPYC, Intel Xeon)."]}